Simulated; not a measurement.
{"formula": "MgTaVO6", "space_group": "P4_2nm", "property": "Bader charges", "method": {"name": "r²SCAN, with Bader's analysis of the density", "program": "our DFT code", "known_error": "In our tests on over 100 crystals, our DFT code's and VASP's mean charges of an element differed by 0.01 e in the median, and by about 0.3 e at most, in perchlorates, where our DFT code's match a calculation with all the electrons."}, "notes": ["A Bader charge is not an oxidation state: in a salt it's usually smaller, and in an alloy it also counts how the atoms share the space.", "Our own script averages the atoms' charges, and gives any maximum of the density on a bond between two like atoms of a non-metal or metalloid to those atoms.", "The values leave out spin–orbit coupling.", "The remaining notes are on the crystal's structure and ground state.", "The gap in r²SCAN is typically 20 to 30% too narrow, by our tests."], "structure": {"cell": {"a": 4.637, "c": 8.896}, "sites": [["Mg", "2a", 0, 0, 0], ["Ta", "2a", 0, 0, 0.3328], ["V", "2a", 0, 0, 0.6686], ["O", "4c", 0.1866, 0.1866, 0.513], ["O", "4c", 0.1978, 0.1978, 0.8217], ["O", "4c", 0.2109, 0.2109, 0.1792]], "relaxed_in": "r²SCAN", "starting_structure": "a calculated one from the Alexandria database"}, "values": {"mean_charges_e": {"Mg": 1.77, "Ta": 3.04, "V": 2.43, "O": -1.2}, "mean_basin_volumes_Å3": {"Mg": 4.6, "Ta": 9.0, "V": 6.2, "O": 12.7}}, "ground_state": {"method": "r²SCAN", "program": "our DFT code", "energy_above_hull_meV_per_atom": 96, "magnetic_order": "none"}, "run_times": {"this_property": ["Our DFT code, r²SCAN single point with Bader charges (18 atoms, 192 k-points): 27 s on 4 vCPUs (AMD EPYC)."]}}